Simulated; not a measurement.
{"formula": "LaCo2Sn2", "space_group": "P4/nmm", "property": "magnetic ground state among collinear orders", "method": {"name": "r²SCAN", "program": "dft", "known_error": "On metals of V to Ni other than oxides and halides in our tests, it told rightly whether a magnet has a net moment or is an antiferromagnet in 82 of 96, made strong magnets' net moments 14% too large on average, and gave moments to 13 of 22 that have no magnetic order. Its competing phases and elements may have used any of our builds. Put on one zero, their energies agreed within 0.13 meV per atom in nine of ten, but about one magnetic run in fifty ended in another state."}, "notes": ["The moments are spins alone, and a site's is that within a sphere whose radius is about 0.4 of its atom's shortest bond.", "A label such as Co1 counts that element's sites, in the structure's order.", "The values with spin–orbit coupling rest on a further run, with no atom moved and the spins started along c. All the others leave it out.", "r²SCAN puts the magnetic metals Cr, Fe and Co too low in energy beside many of their compounds, so one that has been made can seem unstable, most of all where that element is among its competing phases.", "Plain r²SCAN's moments in the antiferromagnetic metals that we tested were about right where the measured ones are large, but 1 to 2 μB too high where those are about 2 μB or less. Plain r²SCAN also gives moments, small or large, to many metals that have no magnetic order."], "caution": "Some of these results are doubtful; see the notes after them.", "values": {"magnetic_order": "antiferromagnetic", "kind_of_order_is_decided_in_this_method": true, "net_moment_μB_per_formula_unit": 0.0, "site_moments_μB": {"Co1": [1.66, -1.66], "Co2": [1.48, -1.48]}, "with_spin_orbit": {"sizes_of_spin_moments_μB": {"Co": {"from": 1.48, "to": 1.66}}}, "without_it_on_the_same_k_points": {"sizes_of_spin_moments_μB": {"Co": {"from": 1.49, "to": 1.67}}}, "list_of_orders": [{"order": "the ground state's order (spins opposed in half of the Co1–Co1 pairs at 3.20 Å, half of the Co2–Co2 pairs at 4.14 Å and half of the Co1–Co2 pairs at 4.49 Å)", "energy_meV_per_magnetic_atom": -126}, {"order": "spins opposed in half of the Co1–Co1 pairs at 3.20 Å, half of the Co2–Co2 pairs at 4.14 Å and 1/4 of the Co1–Co2 pairs at 4.49 Å", "energy_meV_per_magnetic_atom": -105}, {"order": "spins opposed in half of the Co1–Co1 pairs at 3.20 Å, half of the Co2–Co2 pairs at 4.14 Å and 3/4 of the Co1–Co2 pairs at 4.49 Å", "energy_meV_per_magnetic_atom": -104}, {"order": "spins opposed in all of the Co1–Co1 pairs at 3.20 Å, all of the Co2–Co2 pairs at 4.14 Å and half of the Co1–Co2 pairs at 4.49 Å", "energy_meV_per_magnetic_atom": -84}, {"order": "parallel spins (0.4 to 1.5 μB on Co)", "energy_meV_per_magnetic_atom": 0}]}, "structure": {"origin_choice": 2, "cell": {"a": 4.522, "c": 10.378}, "sites": [["La", "2c", 0.25, 0.25, 0.2363], ["Co", "2a", 0.75, 0.25, 0], ["Co", "2c", 0.25, 0.25, 0.6267], ["Sn", "2b", 0.75, 0.25, 0.5], ["Sn", "2c", 0.25, 0.25, 0.8754]], "relaxed_in": "r²SCAN", "starting_structure": "a calculated one from the Alexandria database"}, "ground_state": {"method": "r²SCAN", "program": "dft", "energy_above_hull_meV_per_atom": 143}, "notes_on_the_results": {"notes": ["By their coarse meshes of k-points, the list's energies can be several meV off.", "Another structure of this formula, one built by analogy with a form of LaCo₂Ge₂, in space group I4/mmm, lies 13 meV per atom below the crystal.", "Spins are opposed in half of the Co1–Co1 pairs at 3.20 Å and in half of the Co2–Co2 pairs at 4.14 Å.", "This is the lowest state found from 20 collinear starts. The list's distances and energies, per Co, are from rougher runs with fewer k-points, on one structure close to the final one. With the two compared states relaxed and with the full k-points, this state lies 82 meV per Co below the state that parallel spins led to. Some spins of a parallel start turned over by themselves, so there is no relaxed parallel state to compare with. The list leaves out further states, from −63 up.", "In its magnetic order, a distortion strains the crystal by up to 0.8% and shifts atoms by up to 0.02 Å, which is averaged out in the structure that is given."]}}